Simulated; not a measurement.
{"series": "Core levels of the products of the adsorption of the hydrogen halides on bare cubic TaN(100), distorted", "what_changes": "the halogen", "about": "These values are gathered from the members' own records, and the series may have further members that aren't given here. A pair of members is compared in the methods that have both. The methods disagree on it if two put it in opposite orders, each by more than any stated margin, and it's otherwise too close to tell if one is within that margin. Signs are counted likewise. A percentage is null where the mean size is within the margin. Agreement between methods doesn't show that they're right.", "quantities": [{"quantity": "shift of the named atom's line from the free molecule's, in eV", "methods_and_checks": ["Plane-wave PAW DFT in VASP 6.6.1, as the difference of total energies with and without a core hole, corrected on a surface for the hole's periodic images. Each functional takes the same structure, which r²SCAN+rVV10 in our DFT code relaxed, mostly from a learned potential's proposal. Each element's binding energies are tied to one measured line, so the functionals' agreement on their size shows little, and it's their changes between members that test them. The runs have a frozen core, and on our test molecules r²SCAN's 2p shifts of Al, Si, P and S were on average 6 to 7% larger than all-electron PySCF's, by up to 0.6 eV, and some metals' were off by as large a share or more. A small shift whose initial- and final-state parts nearly cancel can be off by a larger one. A member with unlike atoms of an element gives the sort that its note names. Unless the quantity names an element, that atom can be of another element from one member to the next, as the one that binds comes first. Outside metals each face has its own zero, its vacuum level, so a change of binding energy between faces includes that of their potentials, and spectra wouldn't show it as it stands. Members can differ in their site and coverage, and their own records have the known errors."], "members": [{"member": "HF", "note": "1s of F, bonded to Ta of the surface; counted from free HF's F bonded to H; its own record has a doubt; its sort is unchecked against measurements. Here the slab is probably too thin or too distorted, so Ta's lines may be off by 0.8 eV, which can be most of a shift, and others are less sure.", "r²SCAN": -6.74, "RPBE": -6.87, "PBEsol": -6.55}, {"member": "HCl", "note": "2p3/2 of Cl, bonded to Ta of the surface; counted from free HCl's Cl bonded to H; its own record has a doubt; its sort is unchecked against measurements. Here the slab is probably too thin or too distorted, so Ta's lines may be off by 0.8 eV, which can be most of a shift, and others are less sure.", "r²SCAN": -5.68, "RPBE": -5.76, "PBEsol": -5.52}, {"member": "HBr", "note": "3d5/2 of Br, bonded to Ta of the surface; counted from free HBr's Br bonded to H; its own record has a doubt; its sort is unchecked against measurements. Here the slab is probably too thin or too distorted, so Ta's lines may be off by 0.8 eV, which can be most of a shift, and others are less sure.", "r²SCAN": -5.27, "RPBE": -5.32, "PBEsol": -5.11}, {"member": "HI", "note": "3d5/2 of I, bonded to 2 Ta of the surface; counted from free HI's I bonded to H; its own record has a doubt; its sort is unchecked against measurements. Here the slab is probably too thin or too distorted, so Ta's lines may be off by 0.8 eV, which can be most of a shift, and others are less sure.", "r²SCAN": -4.47, "RPBE": -4.5, "PBEsol": -4.26}], "agreement": {"margin": 0.1, "all methods": {"on_each_member's_sign": {"agree": 4, "disagree": 0}, "on_each_pair's_order": {"agree": 6, "disagree": 0}}, "RPBE against r²SCAN": {"on_each_member's_sign": {"agree": 4, "disagree": 0}, "on_each_pair's_order": {"agree": 6, "disagree": 0}, "mean_difference": -0.0725, "mean_absolute_difference_as_percent_of_the_mean_size": 1.3, "mean_absolute_difference_in_changes_between_members_as_percent_of_their_mean_size": 4.6}, "PBEsol against r²SCAN": {"on_each_member's_sign": {"agree": 4, "disagree": 0}, "on_each_pair's_order": {"agree": 6, "disagree": 0}, "mean_difference": 0.18, "mean_absolute_difference_as_percent_of_the_mean_size": 3.2, "mean_absolute_difference_in_changes_between_members_as_percent_of_their_mean_size": 2.5}}}, {"quantity": "shift from the substrate's own line, of a surface atom that the species has changed, in eV", "methods_and_checks": ["Plane-wave PAW DFT in VASP 6.6.1, as the difference of total energies with and without a core hole, corrected on a surface for the hole's periodic images. Each functional takes the same structure, which r²SCAN+rVV10 in our DFT code relaxed, mostly from a learned potential's proposal. Each element's binding energies are tied to one measured line, so the functionals' agreement on their size shows little, and it's their changes between members that test them. The runs have a frozen core, and on our test molecules r²SCAN's 2p shifts of Al, Si, P and S were on average 6 to 7% larger than all-electron PySCF's, by up to 0.6 eV, and some metals' were off by as large a share or more. A small shift whose initial- and final-state parts nearly cancel can be off by a larger one. A member with unlike atoms of an element gives the sort that its note names. Unless the quantity names an element, that atom can be of another element from one member to the next, as the one that binds comes first. Outside metals each face has its own zero, its vacuum level, so a change of binding energy between faces includes that of their potentials, and spectra wouldn't show it as it stands. Members can differ in their site and coverage, and their own records have the known errors."], "members": [{"member": "HF", "note": "4f7/2 of surface Ta bonded to 5 N, and to F of the species; its own record has a doubt; its sort is unchecked against measurements. Here the slab is probably too thin or too distorted, so Ta's lines may be off by 0.8 eV, which can be most of a shift, and others are less sure.", "r²SCAN": 0.33, "RPBE": 0.25, "PBEsol": 0.22}, {"member": "HCl", "note": "4f7/2 of surface Ta bonded to 5 N, and to Cl of the species; its own record has a doubt; its sort is unchecked against measurements. Here the slab is probably too thin or too distorted, so Ta's lines may be off by 0.8 eV, which can be most of a shift, and others are less sure.", "r²SCAN": 0.1, "RPBE": 0.04, "PBEsol": 0.02}, {"member": "HBr", "note": "4f7/2 of surface Ta bonded to 5 N, and to Br of the species; its own record has a doubt; its sort is unchecked against measurements. Here the slab is probably too thin or too distorted, so Ta's lines may be off by 0.8 eV, which can be most of a shift, and others are less sure.", "r²SCAN": -0.03, "RPBE": -0.08, "PBEsol": -0.09}, {"member": "HI", "note": "4f7/2 of surface Ta bonded to 5 N, and to I of the species; its own record has a doubt; its sort is unchecked against measurements. Here the slab is probably too thin or too distorted, so Ta's lines may be off by 0.8 eV, which can be most of a shift, and others are less sure.", "r²SCAN": -0.21, "RPBE": -0.24, "PBEsol": -0.24}], "agreement": {"margin": 0.1, "all methods": {"on_each_member's_sign": {"agree": 2, "disagree": 0, "too_close_to_tell": 2}, "on_each_pair's_order": {"agree": 6, "disagree": 0}}, "RPBE against r²SCAN": {"on_each_member's_sign": {"agree": 2, "disagree": 0, "too_close_to_tell": 2}, "on_each_pair's_order": {"agree": 6, "disagree": 0}, "mean_difference": -0.055, "mean_absolute_difference_as_percent_of_the_mean_size": 32.8, "mean_absolute_difference_in_changes_between_members_as_percent_of_their_mean_size": 9.1}, "PBEsol against r²SCAN": {"on_each_member's_sign": {"agree": 2, "disagree": 0, "too_close_to_tell": 2}, "on_each_pair's_order": {"agree": 6, "disagree": 0}, "mean_difference": -0.07, "mean_absolute_difference_as_percent_of_the_mean_size": 41.8, "mean_absolute_difference_in_changes_between_members_as_percent_of_their_mean_size": 14.9}}}]}